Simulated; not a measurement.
{"series": "Core levels after a step on bare Ir(111): HfL₄ dissociates at its bond to L", "what_changes": "the ligand L", "about": "These values are gathered from the members' own records, and the series may have further members that aren't given here. A pair of members is compared in the methods that have both. The methods disagree on it if two put it in opposite orders, each by more than any stated margin, and it's otherwise too close to tell if one is within that margin. Signs are counted likewise. A percentage is null where the mean size is within the margin. Agreement between methods doesn't show that they're right.", "quantities": [{"quantity": "Hf 4f7/2 binding energy from the Fermi level, in eV", "methods_and_checks": ["Plane-wave PAW DFT in VASP 6.6.1, as the difference of total energies with and without a core hole, corrected on a surface for the hole's periodic images. Each functional takes the same structure, which r²SCAN+rVV10 in our DFT code relaxed, mostly from a learned potential's proposal. Each element's binding energies are tied to one measured line, so the functionals' agreement on their size shows little, and it's their changes between members that test them. The runs have a frozen core, and on our test molecules r²SCAN's 2p shifts of Al, Si, P and S were on average 6 to 7% larger than all-electron PySCF's, by up to 0.6 eV, and some metals' were off by as large a share or more. A small shift whose initial- and final-state parts nearly cancel can be off by a larger one. A member with unlike atoms of an element gives the sort that its note names. Unless the quantity names an element, that atom can be of another element from one member to the next, as the one that binds comes first. Outside metals each face has its own zero, its vacuum level, so a change of binding energy between faces includes that of their potentials, and spectra wouldn't show it as it stands. Members can differ in their site and coverage, and their own records have the known errors."], "members": [{"member": "Cl", "note": "4f7/2 of Hf in Cl3Hf, bonded to 3 Cl, and to 3 Ir of the surface; its sort is unchecked against measurements", "r²SCAN": 15.61, "RPBE": 15.49, "PBEsol": 15.4}, {"member": "NMe₂", "note": "4f7/2 of Hf in C6H18HfN3, bonded to 3 N, and to 3 Ir of the surface; its sort is unchecked against measurements", "r²SCAN": 15.03, "RPBE": 14.93, "PBEsol": 14.83}], "agreement": {"margin": 0.1, "all methods": {"on_each_member's_sign": {"agree": 2, "disagree": 0}, "on_each_pair's_order": {"agree": 1, "disagree": 0}}, "RPBE against r²SCAN": {"on_each_member's_sign": {"agree": 2, "disagree": 0}, "on_each_pair's_order": {"agree": 1, "disagree": 0}, "mean_difference": -0.11, "mean_absolute_difference_as_percent_of_the_mean_size": 0.7, "mean_absolute_difference_in_changes_between_members_as_percent_of_their_mean_size": 3.4}, "PBEsol against r²SCAN": {"on_each_member's_sign": {"agree": 2, "disagree": 0}, "on_each_pair's_order": {"agree": 1, "disagree": 0}, "mean_difference": -0.205, "mean_absolute_difference_as_percent_of_the_mean_size": 1.3, "mean_absolute_difference_in_changes_between_members_as_percent_of_their_mean_size": 1.7}}}, {"quantity": "shift from the substrate's own line, of a surface atom that the species has changed, in eV", "methods_and_checks": ["Plane-wave PAW DFT in VASP 6.6.1, as the difference of total energies with and without a core hole, corrected on a surface for the hole's periodic images. Each functional takes the same structure, which r²SCAN+rVV10 in our DFT code relaxed, mostly from a learned potential's proposal. Each element's binding energies are tied to one measured line, so the functionals' agreement on their size shows little, and it's their changes between members that test them. The runs have a frozen core, and on our test molecules r²SCAN's 2p shifts of Al, Si, P and S were on average 6 to 7% larger than all-electron PySCF's, by up to 0.6 eV, and some metals' were off by as large a share or more. A small shift whose initial- and final-state parts nearly cancel can be off by a larger one. A member with unlike atoms of an element gives the sort that its note names. Unless the quantity names an element, that atom can be of another element from one member to the next, as the one that binds comes first. Outside metals each face has its own zero, its vacuum level, so a change of binding energy between faces includes that of their potentials, and spectra wouldn't show it as it stands. Members can differ in their site and coverage, and their own records have the known errors."], "members": [{"member": "Cl", "note": "4f7/2 of surface Ir bonded to 9 Ir, and to Cl of the species; its sort is unchecked against measurements", "r²SCAN": -0.4, "RPBE": -0.39, "PBEsol": -0.37}, {"member": "NMe₂", "note": "4f7/2 of surface Ir bonded to 9 Ir, and to N of the species; its sort is unchecked against measurements", "r²SCAN": -0.28, "RPBE": -0.28, "PBEsol": -0.26}], "agreement": {"margin": 0.1, "all methods": {"on_each_member's_sign": {"agree": 2, "disagree": 0}, "on_each_pair's_order": {"agree": 1, "disagree": 0}}, "RPBE against r²SCAN": {"on_each_member's_sign": {"agree": 2, "disagree": 0}, "on_each_pair's_order": {"agree": 1, "disagree": 0}, "mean_difference": 0.005, "mean_absolute_difference_as_percent_of_the_mean_size": 1.5, "mean_absolute_difference_in_changes_between_members_as_percent_of_their_mean_size": 8.3}, "PBEsol against r²SCAN": {"on_each_member's_sign": {"agree": 2, "disagree": 0}, "on_each_pair's_order": {"agree": 1, "disagree": 0}, "mean_difference": 0.025, "mean_absolute_difference_as_percent_of_the_mean_size": 7.4, "mean_absolute_difference_in_changes_between_members_as_percent_of_their_mean_size": 8.3}}}]}